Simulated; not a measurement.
{"step": "AlH(CH3)Cl* → AlHCl* + CH3*", "face": "CoAl(110)", "about": "Part of a network of reactions for the thermal atomic layer deposition of CoAl on itself. The slab was cut from the crystal at rev-vdW-DF2's lattice (a = 2.839 Å), and is 6.2 Å thick, with its lowest 50% of atoms held and Al and Co outermost. It's the face that NiAl and RhAl have lowest in rev-vdW-DF2, and its surface energy is 5% above that of CoAl's own lowest, (210), at the middle of the film's range of chemical potentials. In rev-vdW-DF2's tests of this slab with Cl, CO and an adatom, a finer k-mesh than the energies' moved an energy of adsorption by up to 0.02 eV (0.8%), a wider cell (where the site was the same) by 0.006 eV (0.3%), and more held layers by 0.04 eV (1.9%), where the percentages are of those energies' mean size. The clean slab has no moment in rev-vdW-DF2, but r²SCAN+rVV10 has a magnetic state that is 41 meV an atom lower, which isn't used.", "method": "Plane-wave PAW DFT in our DFT code. rev-vdW-DF2 made the structures and vibrations, from starts that learned potentials proposed, and r²SCAN+rVV10, optB88-vdW and RPBE are single points on those structures. optB88-vdW is close kin to rev-vdW-DF2, so their agreement shows little, and RPBE has no dispersion, so it binds large fragments too weakly. A star marks what is adsorbed. Each fragment is alone in its cell on a clean face, where a film that grows is crowded and rough. Energies are electronic, with no zero-point energy unless they say so. The slab is Al32Co32, with its lowest 32 atoms held, in a cell of 0.91 nm² by 22.5 Å, with a dipole correction. Its k-mesh is 2×2 shifted for structures and 3×3 shifted for energies, which are extrapolated from a Gaussian smearing of 0.2 eV. Each energy had a search for lower electronic states. rev-vdW-DF2's also tested for a magnet, and the other methods have spin only where it found one. Wavenumbers are with the slab held still, so by the reduced mass the stretch of a bond to one of its atoms is too low, by up to about half where that atom is much the lighter. Reactants and products are each at their lowest found, and apart, from runs that aren't among those timed here. Free molecules and solids were relaxed in rev-vdW-DF2 too, in cells and meshes of their own, and each method has one cutoff for them and the slab. Atoms count as bonded within 1.22 times the sum of their covalent radii plus 0.1 Å, and hollows of different stacking aren't told apart.", "search": "The learned potential PET-MAD began 18 scans and 40 guesses with the bonds half made, and refined the lowest, which it also tried at 24 other places. Another learned potential climbed from 32 copies of the lowest tops. A second search began from a low pose of AlH(CH3)Cl* that DFT had relaxed, and DFT also tried pulling that apart. DFT tried 3 of the lowest paths, and a lower one may exist. Moves between sites and conformers are taken to be faster than the step. One calculator jumped between all these structures, which is the likely cause of any warning on its trajectory's energy.", "known_errors": ["Against 15 barriers of small molecules on Ru, Rh, Ir and NiAl, derived from measurements (three are those of functionals that match molecular beams, one of them RPBE), the mean absolute error was 0.41 eV (46% of the mean size) in rev-vdW-DF2, 0.50 (55%) in r²SCAN+rVV10, 0.35 (39%) in optB88-vdW and 0.16 (18%) in RPBE. On average rev-vdW-DF2 put the 7 from the gas 0.56 eV (77%) too low, the 5 splittings on the surface 0.29 eV (31%) too low and the 3 recombinations 0.28 eV (22%) too high. In rev-vdW-DF2, 29 differences between them of over 0.2 eV (0.87 on average) were 58% off, and 86% had the right sign. So rev-vdW-DF2 missed our pass mark (0.2 eV and 25%, with differences under 50% off and 85% right in sign). RPBE met it. Trends between faces are barely tested. No measured case had a halogen, a precursor or a large ligand, or was on Mo or a silicide.", "In all 26 whole reactions that were checked against tabulated enthalpies (of metal halides, carbonyls and RuO₄), all four methods put the way from the gaseous precursor to the film too far uphill, by a mean 1.6 to 1.9 eV a molecule (47% to 57% of the mean size). Their spread doesn't show this error, and how it's shared among the steps is unknown.", "A random 162 steps were searched again on PET-MAD alone, about three times as hard and from another seed. In rev-vdW-DF2 its top was over 0.1 eV lower (about 14% of a typical barrier) in 24, and that much higher in 11. Only 10 of the lower ones were converged saddles that lead to the products, and those were at most 0.5 eV lower.", "As a test of the program alone, VASP made r²SCAN+rVV10 single points on the same structures for 1099 steps of smaller fragments without spin. Its barriers differed from our DFT code's by a mean 0.004 eV (0.6% of their mean size), and by at most 0.03."], "outcome": "On the lowest proposed path DFT found no saddle, and its start relaxed straight to the products. The top is no stationary point: DFT relaxed it with its reacting coordinates held where PET-MAD's path was highest, and with springs on any other bond within the adsorbate that was about to part.", "top_above_the_free_molecule_eV": {"rev-vdW-DF2": -2.51, "r²SCAN+rVV10": -2.94, "optB88-vdW": -2.33, "RPBE": -1.6, "range": "1.34 eV, 57% of their mean size (0.61 eV without RPBE)", "signs": "agree"}, "reaction_energy_eV": {"rev-vdW-DF2": -0.26, "r²SCAN+rVV10": -0.48, "optB88-vdW": -0.12, "RPBE": -0.12, "range": "0.36 eV, 147% of their mean size (0.36 eV without RPBE)", "signs": "agree"}, "in_rev-vdW-DF2": {"apart": {"AlH(CH3)Cl*": "Al to 2 Al and 2 Co; Cl to 1 Al; H to 1 Co", "AlHCl*": "Al to 2 Al and 2 Co; H to 1 Co", "CH3*": "C to 1 Al and 2 Co"}, "along_the_path": {"top": {"eV_against_the_top_on_the_structures_mesh": 0.0, "parting_Al1–C2_Å": 3.57, "bonded": "Al to 2 Al and 2 Co; C to 1 Al and 1 Co; H to 1 Co"}, "after": {"parting_Al1–C2_Å": 2.96, "bonded": "Al to 2 Al and 2 Co; C to 2 Co; H to 1 Co (×2)"}}, "at_the_top": {"bonds_to_the_slab_Å": {"Al1–Co(s)": [2.27, 2.37], "Al1–Al(s)": [2.76, 2.79], "C2–Co(s)": [2.09], "C2–Al(s)": [2.26], "H7–Co(s)": [1.54]}, "own_bonds_Å": {"C2–H3": 1.12, "C2–H4": 1.11, "C2–H5": 1.1, "Al1–Cl6": 2.1, "Al1–H7": 1.89}, "bader_charge_e": -0.04, "bader_charges_e": {"Al1": 1.67, "C2": -0.57, "H3": 0.04, "H4": 0.01, "H5": 0.02, "Cl6": -0.8, "H7": -0.41}, "work_function_eV": {"clean": 5.0, "with_it": 4.98}, "d_band_centre_of_the_bonded_atoms_when_clean_eV": -0.72, "largest_move_of_a_slab_atom_Å": 0.15, "wavenumbers_cm-1": "129i 42 61 148 190 197 209 236 261 344 423 562 648 741 1149 1304 1386 1741 2775 2875 3007", "structure_Å": "Al1 0.00 0.00 1.75; C2 -1.47 -3.26 1.72; H3 -2.40 -3.82 1.98; H4 -0.65 -3.85 2.17; H5 -1.51 -2.31 2.27; Cl6 -0.06 -0.10 3.85; H7 1.08 1.51 1.37; Al(s) -1.77 1.07 -0.08; Al(s) 1.62 -1.34 -0.08; Co(s) 0.79 1.08 -0.08; Co(s) -0.87 -1.25 -0.07; Al(s) -0.03 -3.64 0.02; Co(s) -2.48 -3.51 -0.09"}}, "notes": ["Another path has a saddle in rev-vdW-DF2, at +0.35 eV from this top.", "No barrier was sought between the gas and its adsorbed state."], "run_times": ["a search for a fragment's poses with the learned potential PET-MAD (71 atoms): 616 s on 16 vCPUs (AMD EPYC).", "a search for a step's saddles with the learned potential PET-MAD, 2 runs (71 atoms): 789 to 843 s each on 16 vCPUs (AMD EPYC).", "rev-vdW-DF2 search for a saddle and its ends in our DFT code, with the learned potential PET-MAD choosing the steps, 4 runs (71 atoms): 364 to 2,223 s each on 16 vCPUs (AMD EPYC, Intel Xeon).", "rev-vdW-DF2 relaxation of a slab in our DFT code (64 atoms): 17 s on 16 vCPUs (AMD EPYC).", "rev-vdW-DF2 single point on a slab in our DFT code, with a search for lower electronic states, 3 runs (64 to 71 atoms): 11 to 790 s each on 16 vCPUs (AMD EPYC).", "r²SCAN+rVV10 single point on a slab in our DFT code, with a search for lower electronic states, 2 runs (64 to 71 atoms): 62 to 82 s each on 16 vCPUs (AMD EPYC).", "optB88-vdW single point on a slab in our DFT code, with a search for lower electronic states, 2 runs (64 to 71 atoms): 23 to 34 s each on 16 vCPUs (AMD EPYC).", "RPBE single point on a slab in our DFT code, with a search for lower electronic states, 2 runs (64 to 71 atoms): 15 to 32 s each on 16 vCPUs (AMD EPYC).", "searches for saddles and their ends with a learned potential, and not DFT (71 atoms): 19 s on one shared H100.", "rev-vdW-DF2 force constants of an adsorbate by finite differences in our DFT code, 2 runs (71 atoms): 200 to 386 s each on 16 vCPUs (AMD EPYC)."]}